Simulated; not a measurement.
{"formula": "NbV5(PO4)6", "space_group": "P1", "property": "band gap", "method": {"name": "HSE06, without phonons or spin–orbit coupling", "program": "dft", "known_error": "In our tests on seven magnetic oxides of Ti or V, HSE06's gap was 0.9 to 2.2 eV wider than the measured one."}, "notes": ["HSE06 can hold up moments and open a false gap in a compound that is really a metal, as many with one d electron or a mixed valence are.", "Coordinates of k are in the reciprocal axes of the conventional cell.", "The remaining notes are on the crystal's structure and ground state.", "r²SCAN+U can choose the wrong magnetic order, or give one to a crystal that really has none.", "With a U, an order of the d orbitals can distort a crystal far more than it really does."], "caution": "The crystal's structure or ground state is in some doubt; see the notes after the results.", "values": {"band_gap_eV": 1.86, "gap_type": "direct", "valence_top_at": "zone-boundary point k = (0.5, 0.5, 0)", "conduction_bottom_at": "zone-boundary point k = (0.5, 0.5, 0)", "least_direct_gap_eV": 1.86, "sizes_of_the_largest_moments_within_atomic_spheres_μB": {"V": 2.32}}, "structure": {"cell": {"a": 8.506, "b": 8.519, "c": 8.565, "alpha": 60.5, "beta": 60.68, "gamma": 60.69}, "sites": [["Nb", "1a", 0, 0, 0], ["V", "1a", 0.1444, 0.1447, 0.1454], ["V", "1a", 0.2839, 0.2876, 0.2855], ["V", "1a", 0.5007, 0.5034, 0.5041], ["V", "1a", 0.6437, 0.6443, 0.645], ["V", "1a", 0.7849, 0.7817, 0.785], ["P", "1a", 0.1023, 0.6807, 0.3968], ["P", "1a", 0.1865, 0.5944, 0.8907], ["P", "1a", 0.3977, 0.1036, 0.6822], ["P", "1a", 0.5931, 0.8906, 0.1877], ["P", "1a", 0.6807, 0.3965, 0.1041], ["P", "1a", 0.8901, 0.1865, 0.5951], ["O", "1a", 0.0304, 0.6409, 0.8234], ["O", "1a", 0.0523, 0.2046, 0.4032], ["O", "1a", 0.0811, 0.8826, 0.2336], ["O", "1a", 0.1333, 0.7571, 0.963], ["O", "1a", 0.1442, 0.533, 0.3202], ["O", "1a", 0.2005, 0.4022, 0.0517], ["O", "1a", 0.2347, 0.0792, 0.8842], ["O", "1a", 0.2588, 0.6492, 0.4557], ["O", "1a", 0.3234, 0.1468, 0.5339], ["O", "1a", 0.3805, 0.5928, 0.7354], ["O", "1a", 0.4004, 0.0526, 0.2064], ["O", "1a", 0.455, 0.2598, 0.6552], ["O", "1a", 0.5309, 0.3244, 0.1415], ["O", "1a", 0.555, 0.9061, 0.7005], ["O", "1a", 0.5893, 0.7329, 0.3823], ["O", "1a", 0.6378, 0.828, 0.0314], ["O", "1a", 0.6516, 0.451, 0.2605], ["O", "1a", 0.6998, 0.5539, 0.9066], ["O", "1a", 0.7332, 0.3809, 0.5918], ["O", "1a", 0.7566, 0.9616, 0.1375], ["O", "1a", 0.8278, 0.0286, 0.6381], ["O", "1a", 0.8835, 0.2338, 0.0784], ["O", "1a", 0.9061, 0.6969, 0.5525], ["O", "1a", 0.9615, 0.1341, 0.7581]], "relaxed_in": "r²SCAN+U (U = 1 eV on V)", "starting_structure": "a calculated one from the Materials Project"}, "ground_state": {"method": "r²SCAN+U", "program": "dft", "energy_above_hull_meV_per_atom": 20, "band_gap_eV": 1.01, "magnetic_order": "ferrimagnetic", "kind_of_order_is_decided_in_this_method": false}, "notes_on_the_results": {"notes": ["Both edges belong to the minority spin.", "The conduction bands are as low at Γ, to within 0.01 eV.", "The remaining notes are on the crystal's structure and ground state.", "The crystal's structure is within 0.1 Å of space group R3.", "The crystal's relaxation began in space group R3 with 36 atoms in the primitive cell, and didn't keep that symmetry.", "The magnetic order is undecided, since the lowest states are too close to rank with confidence."]}, "run_times": {"this_property": ["HSE06 single point with band energies (36 atoms, 3×3×3 k-mesh, bands at 8 k-points, spin-polarised): 3.4 min on 32 vCPUs (AMD EPYC)."]}}